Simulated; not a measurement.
{"formula": "Cs6Fe2O5", "space_group": "C2/m", "property": "relaxed structure and formation energy", "method": {"name": "r²SCAN+U+rVV10 (U = 2.5 eV on Fe)", "program": "dft", "known_error": "On oxides and halides with a U in our tests, it missed measured formation enthalpies by 0.03 eV per atom and volumes by 2% on average. Its competing phases and elements may have used one too. Put on one zero, their energies agreed within 0.13 meV per atom in nine of ten, but about one magnetic run in fifty ended in another state."}, "notes": ["A learned potential took the relaxation's first steps, and DFT finished it. No distortion of lower symmetry was looked for, except any that an order of spins or orbitals brings, so the crystal may be unstable against one.", "The hull is built from a list of measured and predicted phases of these elements, in the same method. Most of those were relaxed by a learned potential and then loosely by DFT, which in a few left the potential's cell as it was.", "The energies of the metals with a U, and of O₂, F₂ and Cl₂, each have a shift that is fitted to measured formation enthalpies.", "A label such as Cs1 counts that element's sites, in the structure's order.", "The formation energy is relative to bcc Cs, Fe's fitted energy and O₂'s fitted energy.", "Its gap is called direct or indirect in the zone of the magnetic cell, which is twice as large as the crystal's primitive cell and folds its bands.", "In our tests on oxides, the gap in r²SCAN with a U missed measured ones by 0.5 eV on average, and was about as often too wide as too narrow.", "r²SCAN+U+rVV10 can choose the wrong magnetic order, or give one to a crystal that really has none."], "caution": "Some of these results are doubtful; see the notes after them.", "values": {"formation_energy_eV_per_atom": -1.475, "energy_above_hull_meV_per_atom": 0, "band_gap_eV": 2.44, "gap_is_direct": true, "least_direct_gap_eV": 2.44, "density_g_per_cm3": 5.04, "volume_Å3_per_atom": 25.05, "magnetic_order": "antiferromagnetic", "kind_of_order_is_decided_in_this_method": true, "net_moment_μB_per_formula_unit": 0.0, "dimensions_of_bonding": 3, "is_polar": false, "nearest_neighbours_Å": {"Fe–O": 1.87, "Cs–O": 2.86}, "neighbours": {"Cs1": "5 O (3 at 2.99 and 2 at 3.17 Å)", "Cs2": "4 O (2 at 2.86 and 2 at 3.01 Å) [CsO₄, with angles of 96, 100, 106 and 140°]", "Cs3": "5 O (2 at 3.05, 2 at 3.41 and 1 at 3.50 Å) and 1 Fe at 3.41 Å", "Fe": "3 O (2 at 1.87 and 1 at 1.90 Å) [FeO₃ trigonal plane]", "O1": "2 Fe at 1.90 Å (180° apart) and 4 Cs (2 at 2.99 and 2 at 3.50 Å)", "O2": "1 Fe at 1.87 Å and 6 Cs at 2.86 to 3.41 Å"}, "shortest_distances_of_other_pairs_Å": {"Cs–Cs": 3.64, "Fe–Fe": 3.8}, "lowest_mixture_of_other_formulas": [{"formula": "Cs4FeO3", "space_group": "P-1", "share_of_atoms": 0.615, "formation_energy_eV_per_atom": -1.444, "structure_is_from": "the Materials Project"}, {"formula": "Cs3FeO3", "space_group": "P2_1/c", "share_of_atoms": 0.359, "formation_energy_eV_per_atom": -1.611, "structure_is_from": "the Materials Project"}, {"formula": "Fe", "share_of_atoms": 0.026}], "energy_above_that_mixture_meV_per_atom": -8}, "structure": {"cell": {"a": 7.34, "b": 12.281, "c": 7.243, "beta": 94}, "sites": [["Cs", "4g", 0, 0.2433, 0], ["Cs", "4h", 0, 0.2133, 0.5], ["Cs", "4i", 0.3463, 0, 0.6905], ["Fe", "4i", 0.1968, 0, 0.1849], ["O", "2a", 0, 0, 0], ["O", "8j", 0.2009, 0.3695, 0.7262]], "relaxed_in": "r²SCAN+U+rVV10 (U = 2.5 eV on Fe)", "before_relaxation": {"source": "a calculated one from the Materials Project", "space_group": "C2/m", "cell": {"a": 7.56, "b": 12.539, "c": 7.47, "beta": 95.16}, "sites": [["Cs", "4g", 0, 0.2417, 0], ["Cs", "4h", 0, 0.2132, 0.5], ["Cs", "4i", 0.3559, 0, 0.6884], ["Fe", "4i", 0.1965, 0, 0.1853], ["O", "2a", 0, 0, 0], ["O", "8j", 0.2014, 0.3693, 0.7249]]}}, "notes_on_the_results": {"notes": ["Through its 3 O, Fe shares a corner with 1 Fe (Fe–O–Fe 180°). That count leaves out Cs.", "Another structure of this formula, one from the Materials Project in space group Cm, is level with the crystal, and has nearly the same volume.", "The relaxed crystal is itself among the listed phases, one from the Materials Project, and the Materials Project or the COD lists a sample in its space group.", "The lowest calculated mixture of competing phases rests on the fitted energy of Fe, with which that metal's compounds are usually off by 0.1 eV for each of its atoms, and seldom by over 0.3. Alloys and other metal-rich compounds of Fe are left out in r²SCAN+U+rVV10, and one of them might lower the mixture.", "Occupations of the d shells' natural orbitals, out of 1 for each spin, with U = 2.5 eV on Fe: Fe, majority 1.00 × 2, 0.99, 0.98, 0.95 and minority 0.82, 0.19, 0.18, 0.08, 0.07.", "The electrons with a U may settle in several states, and this is the lowest that a search found in this cell."]}, "run_times": {"relaxation_and_ground_state": ["r²SCAN+U+rVV10 single point, 11 runs: from 9 s (13 atoms, 36 k-points, light settings) to 20 s (13 atoms, 36 k-points, spin-polarised, light settings) on 4 vCPUs (AMD EPYC), summing to 2.9 min.", "r²SCAN+U+rVV10 single point, 13 runs (spin-polarised): from 7 s (26 atoms, 18 k-points, light settings) to 23 s (26 atoms, 60 k-points) on 16 vCPUs (AMD EPYC), summing to 2.4 min.", "r²SCAN+U+rVV10 search for the lowest filling of the orbitals, 2 runs (spin-polarised, light settings): 28 s (26 atoms, 4 k-points) and 41 s (13 atoms, 8 k-points) on 4 vCPUs (AMD EPYC).", "r²SCAN+U+rVV10 relaxation, 2 runs (spin-polarised): 16 s (13 atoms, 36 k-points, 6 steps) and 21 s (26 atoms, 18 k-points, 4 steps) on 16 vCPUs.", "r²SCAN+U+rVV10 single point with band energies, 3 runs (26 atoms, 60 k-points, spin-polarised): from 21 s (bands at 17 k-points) to 56 s (bands at 69 k-points) on 16 vCPUs (AMD EPYC), summing to 1.8 min.", "Together these used 93 vCPU-minutes."]}}